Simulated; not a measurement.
{"material": "amorphous B₀.₅Si₀.₅O₀.₃₉N₀.₉₁ on InGaAs₂", "family": "amorphous insulators on silicon, germanium and other cubic channels", "design": {"channel": "InGaAs2", "host": "Si", "guest": "B", "share": 0.5, "nitrogen": 0.7}, "what": "one cell of amorphous B₀.₅Si₀.₅O₀.₃₉N₀.₉₁", "formula": "B30N54O24Si30", "method": "Quenched from the melt with the learned potential PET-MAD, which also gave the vibrations, and relaxed with its cell in r²SCAN (our DFT code). The gap with vibrations is from one snapshot, so its difference from the gap at rest is noisy. A gap is at Γ. It passes over one filled level for every 20 anions, and up to as many empty ones that are spread over fewer than ten atoms. The optical permittivity is from r²SCAN in VASP.", "check_against_measurements": {"summary": "This method failed its check, against internal photoemission from one group on 12 channels and photoemission from seven groups on silicon. Between channels, a change in the insulator's conduction edge over the channel's valence edge was 0.68 eV off (root mean square), where 0.5 was allowed and predicting no change gives 0.70. A change of insulator was 0.69 eV off for electrons, against 0.64, and 0.87 for holes, against 0.92. Without silica, both were about twice as far off as predicting no change. Against internal photoemission, the conduction edges of insulators other than silica lay 0.5 eV too low on silicon, on average, and 0.5 eV too high on germanium. Barriers for holes were 0.7 eV too high on average, and Al₂O₃'s and HfO₂'s on silicon 0.9 to 2.3 eV too high. Nine of the alloy channels weren't compared, SiGe among them. The channel's gap, which the barrier for electrons subtracts, is unchecked, as are the density, the permittivity and the bonds.", "properties": {}}, "caveats": ["By our own rule, a cell is partly crystallised if its cations' strongest Bragg peak is over half a perfect crystal's. Glassy ones have 0.15 to 0.4 of it, and some lie between.", "The hybrid's gaps of these glasses can miss those of real films by about 2 eV either way. Silica's is 9.9 eV against a measured 8.9 (Afanas'ev and Stesmans, 2000)."], "quench_ps": 13.8, "partly_crystallised": false, "density_g_cm3": 2.103, "optical_permittivity_zz": 2.877, "gap_ev": {"r2scan": 4.516, "hse06": 5.398, "dielectric_dependent_pbe0": 7.063, "dielectric_dependent_pbe0_with_vibrations": 6.63}, "cations": {"B": {"anions_around": 2.633, "median_bond_angstrom": 1.433}, "Si": {"anions_around": 4.0, "median_bond_angstrom": 1.709}}, "largest_force_left_ev_angstrom": 0.052, "structure_from_learned_potential": {"lattice_angstrom": [[12.183, 0.0, 0.0], [0.0, 12.183, 0.0], [0.0, 0.0, 12.183]], "sites_fractional": [["B", 0.6247, 0.6175, 0.3579], ["O", 0.2504, 0.9486, 0.9334], ["N", 0.6087, 0.3811, 0.2784], ["B", 0.0854, 0.2506, 0.7016], ["N", 0.9896, 0.5453, 0.6272], ["N", 0.088, 0.7042, 0.1744], ["N", 0.0589, 0.7701, 0.687], ["O", 0.483, 0.0739, 0.6618], ["B", 0.1058, 0.0594, 0.7242], ["B", 0.3952, 0.6898, 0.425], ["N", 0.5833, 0.5908, 0.2494], ["N", 0.9748, 0.3759, 0.4612], ["N", 0.3395, 0.187, 0.5894], ["O", 0.9006, 0.5216, 0.1539], ["B", 0.5845, 0.8931, 0.256], ["N", 0.1538, 0.9534, 0.7592], ["O", 0.9337, 0.3644, 0.0116], ["B", 0.5223, 0.4638, 0.6771], ["Si", 0.6687, 0.0349, 0.3005], ["N", 0.2224, 0.9548, 0.3888], ["N", 0.6206, 0.473, 0.626], ["N", 0.1833, 0.454, 0.5436], ["B", 0.7295, 0.7555, 0.8453], ["B", 0.1508, 0.8005, 0.1339], ["Si", 0.8402, 0.4186, 0.4562], ["B", 0.285, 0.9701, 0.4709], ["B", 0.3847, 0.2268, 0.9384], ["B", 0.9236, 0.5212, 0.7209], ["O", 0.5911, 0.5479, 0.4436], ["O", 0.121, 0.6688, 0.5049], ["B", 0.3912, 0.0805, 0.6018], ["O", 0.4675, 0.2127, 0.252], ["B", 0.6574, 0.4593, 0.9511], ["O", 0.2614, 0.3312, 0.7037], ["Si", 0.8929, 0.9427, 0.2284], ["N", 0.432, 0.8969, 0.0383], ["Si", 0.337, 0.397, 0.0944], ["N", 0.987, 0.0651, 0.7287], ["N", 0.7748, 0.3285, 0.5451], ["B", 0.1523, 0.9594, 0.8833], ["Si", 0.0745, 0.0177, 0.0832], ["N", 0.9117, 0.6176, 0.327], ["Si", 0.3724, 0.995, 0.9576], ["B", 0.5421, 0.4749, 0.2308], ["Si", 0.695, 0.9769, 0.8544], ["Si", 0.2477, 0.9584, 0.2532], ["N", 0.5794, 0.8, 0.1825], ["N", 0.6478, 0.0945, 0.7976], ["O", 0.4549, 0.007, 0.8545], ["N", 0.9359, 0.5821, 0.8269], ["N", 0.9974, 0.2088, 0.3305], ["Si", 0.0184, 0.6798, 0.592], ["B", 0.879, 0.5206, 0.2656], ["N", 0.8322, 0.9761, 0.8886], ["N", 0.9743, 0.0529, 0.1788], ["O", 0.661, 0.1642, 0.3334], ["Si", 0.5654, 0.2568, 0.3287], ["N", 0.7895, 0.147, 0.6512], ["Si", 0.3893, 0.2778, 0.4918], ["Si", 0.3614, 0.7971, 0.1145], ["O", 0.3076, 0.2575, 0.3882], ["N", 0.6823, 0.8489, 0.7861], ["O", 0.3508, 0.9857, 0.5546], ["B", 0.2622, 0.2247, 0.6696], ["Si", 0.0494, 0.4246, 0.5732], ["N", 0.0972, 0.5914, 0.9692], ["O", 0.5144, 0.2559, 0.4536], ["N", 0.9448, 0.843, 0.3028], ["Si", 0.3056, 0.4429, 0.6357], ["O", 0.7982, 0.0133, 0.2882], ["Si", 0.821, 0.658, 0.4361], ["B", 0.9734, 0.252, 0.4344], ["Si", 0.1762, 0.6261, 0.0732], ["N", 0.8896, 0.9496, 0.5583], ["Si", 0.4559, 0.3713, 0.8582], ["Si", 0.2573, 0.1609, 0.0998], ["N", 0.6331, 0.8266, 0.5773], ["N", 0.1621, 0.1637, 0.7077], ["O", 0.7897, 0.7659, 0.9402], ["B", 0.1047, 0.8584, 0.7192], ["N", 0.3631, 0.3439, 0.9643], ["N", 0.8185, 0.4629, 0.7371], ["N", 0.9019, 0.7353, 0.5253], ["N", 0.9328, 0.1771, 0.916], ["O", 0.308, 0.6269, 0.4206], ["N", 0.8129, 0.4327, 0.3148], ["N", 0.782, 0.5393, 0.5056], ["N", 0.3492, 0.1312, 0.9974], ["Si", 0.5658, 0.9093, 0.0838], ["N", 0.0524, 0.9834, 0.9427], ["B", 0.8272, 0.2257, 0.5693], ["B", 0.8932, 0.8479, 0.5361], ["N", 0.6597, 0.9336, 0.9853], ["B", 0.9876, 0.1365, 0.2552], ["Si", 0.2242, 0.5863, 0.5213], ["O", 0.3056, 0.5817, 0.631], ["N", 0.0303, 0.3371, 0.6807], ["B", 0.7244, 0.3917, 0.2473], ["N", 0.2841, 0.0905, 0.2198], ["O", 0.7172, 0.651, 0.8057], ["N", 0.1471, 0.9196, 0.1558], ["N", 0.4809, 0.7491, 0.4257], ["B", 0.709, 0.1734, 0.7293], ["Si", 0.3359, 0.2126, 0.2677], ["N", 0.4529, 0.2276, 0.8393], ["B", 0.6558, 0.8369, 0.6772], ["N", 0.4317, 0.6745, 0.1384], ["N", 0.4328, 0.4452, 0.7372], ["N", 0.5898, 0.9955, 0.1909], ["N", 0.9252, 0.1821, 0.521], ["B", 0.5371, 0.6876, 0.1905], ["O", 0.389, 0.4011, 0.5367], ["N", 0.2374, 0.7546, 0.0657], ["O", 0.8543, 0.8889, 0.1095], ["B", 0.6629, 0.5249, 0.5239], ["Si", 0.7999, 0.553, 0.8437], ["O", 0.1337, 0.1362, 0.0636], ["N", 0.2814, 0.2867, 0.1593], ["B", 0.9347, 0.2692, 0.9626], ["N", 0.5675, 0.4261, 0.9136], ["O", 0.6762, 0.2833, 0.7372], ["Si", 0.6064, 0.8058, 0.4463], ["N", 0.7617, 0.5009, 0.9694], ["O", 0.3391, 0.8611, 0.2315], ["Si", 0.5082, 0.11, 0.7889], ["Si", 0.7279, 0.3846, 0.665], ["Si", 0.8397, 0.4393, 0.07], ["B", 0.0217, 0.5907, 0.8978], ["Si", 0.9464, 0.0505, 0.8664], ["Si", 0.984, 0.723, 0.2646], ["B", 0.3841, 0.5667, 0.138], ["N", 0.6114, 0.9213, 0.3673], ["N", 0.4446, 0.4661, 0.1656], ["N", 0.2766, 0.5301, 0.0995], ["O", 0.7483, 0.3711, 0.1376], ["Si", 0.9045, 0.0719, 0.6121], ["N", 0.6984, 0.7085, 0.3892], ["Si", 0.7946, 0.8901, 0.9948]]}, "structure_after_r2scan": {"lattice_angstrom": [[12.426, -0.095, 0.047], [-0.095, 11.941, 0.153], [0.047, 0.153, 12.28]], "sites_fractional": [["B", 0.6269, 0.618, 0.3559], ["O", 0.2472, 0.9504, 0.9379], ["N", 0.6049, 0.3826, 0.2776], ["B", 0.0834, 0.247, 0.7021], ["N", 0.9904, 0.5434, 0.6241], ["N", 0.0868, 0.7018, 0.1712], ["N", 0.0476, 0.7688, 0.69], ["O", 0.4761, 0.0748, 0.6611], ["B", 0.1041, 0.0551, 0.727], ["B", 0.3985, 0.6949, 0.4282], ["N", 0.5813, 0.5938, 0.2501], ["N", 0.9733, 0.3776, 0.4589], ["N", 0.334, 0.1878, 0.5899], ["O", 0.8912, 0.5224, 0.1516], ["B", 0.5884, 0.8968, 0.2557], ["N", 0.1502, 0.9479, 0.7669], ["O", 0.9333, 0.355, 0.0281], ["B", 0.5268, 0.4664, 0.6726], ["Si", 0.6717, 0.0404, 0.2977], ["N", 0.2164, 0.9519, 0.393], ["N", 0.6256, 0.4751, 0.6247], ["N", 0.1827, 0.4571, 0.5401], ["B", 0.739, 0.7524, 0.8462], ["B", 0.1515, 0.8014, 0.1348], ["Si", 0.8406, 0.4184, 0.4551], ["B", 0.2816, 0.9695, 0.4709], ["B", 0.3874, 0.2296, 0.9373], ["B", 0.9298, 0.5101, 0.719], ["O", 0.5966, 0.5449, 0.4414], ["O", 0.1229, 0.6779, 0.5087], ["B", 0.3865, 0.0808, 0.6013], ["O", 0.4653, 0.2091, 0.2555], ["B", 0.6613, 0.4535, 0.9469], ["O", 0.2618, 0.3338, 0.7031], ["Si", 0.8894, 0.9475, 0.2262], ["N", 0.4296, 0.9039, 0.0451], ["Si", 0.3427, 0.4003, 0.0899], ["N", 0.9876, 0.0592, 0.7309], ["N", 0.7751, 0.3263, 0.5448], ["B", 0.1503, 0.9571, 0.8894], ["Si", 0.075, 0.0202, 0.085], ["N", 0.9087, 0.6156, 0.3225], ["Si", 0.3683, 0.9966, 0.959], ["B", 0.541, 0.4776, 0.2297], ["Si", 0.6936, 0.9738, 0.8522], ["Si", 0.2425, 0.9572, 0.2581], ["N", 0.5773, 0.8048, 0.1837], ["N", 0.6413, 0.0893, 0.7928], ["O", 0.4467, 0.0058, 0.8538], ["N", 0.9463, 0.564, 0.8276], ["N", 0.9968, 0.2076, 0.3327], ["Si", 0.017, 0.6811, 0.5902], ["B", 0.8729, 0.5188, 0.2634], ["N", 0.8275, 0.9813, 0.8928], ["N", 0.9743, 0.0575, 0.1761], ["O", 0.6591, 0.1689, 0.3353], ["Si", 0.5604, 0.2565, 0.3306], ["N", 0.7928, 0.1454, 0.6589], ["Si", 0.3854, 0.2791, 0.4899], ["Si", 0.3593, 0.8014, 0.1213], ["O", 0.3076, 0.2599, 0.3857], ["N", 0.6906, 0.8447, 0.7843], ["O", 0.3494, 0.9851, 0.5509], ["B", 0.2587, 0.2256, 0.6693], ["Si", 0.0501, 0.4244, 0.5686], ["N", 0.1023, 0.5914, 0.9689], ["O", 0.5083, 0.2542, 0.454], ["N", 0.9425, 0.8427, 0.2947], ["Si", 0.3055, 0.4448, 0.6308], ["O", 0.7994, 0.0207, 0.2867], ["Si", 0.8225, 0.6607, 0.4303], ["B", 0.9716, 0.2509, 0.4349], ["Si", 0.178, 0.6263, 0.0734], ["N", 0.8843, 0.9487, 0.5617], ["Si", 0.4605, 0.3751, 0.8525], ["Si", 0.2592, 0.1617, 0.1003], ["N", 0.6421, 0.8243, 0.5766], ["N", 0.1607, 0.1615, 0.7091], ["O", 0.7893, 0.7649, 0.9449], ["B", 0.0981, 0.8538, 0.7264], ["N", 0.3705, 0.3495, 0.9609], ["N", 0.8228, 0.4555, 0.7346], ["N", 0.9057, 0.735, 0.5179], ["N", 0.9412, 0.1799, 0.9118], ["O", 0.307, 0.6389, 0.4233], ["N", 0.8081, 0.4293, 0.3154], ["N", 0.7841, 0.5398, 0.5026], ["N", 0.3492, 0.1334, 0.9983], ["Si", 0.5633, 0.9154, 0.0849], ["N", 0.0511, 0.9812, 0.9473], ["B", 0.8285, 0.2246, 0.5729], ["B", 0.8937, 0.8474, 0.5355], ["N", 0.6541, 0.9295, 0.9822], ["B", 0.9887, 0.1384, 0.255], ["Si", 0.2225, 0.5933, 0.5218], ["O", 0.3022, 0.5852, 0.6304], ["N", 0.0318, 0.3358, 0.678], ["B", 0.7198, 0.3887, 0.2501], ["N", 0.2815, 0.0908, 0.2218], ["O", 0.7363, 0.6476, 0.8045], ["N", 0.1459, 0.9208, 0.1591], ["N", 0.4883, 0.7476, 0.429], ["B", 0.7059, 0.17, 0.728], ["Si", 0.3358, 0.2137, 0.2672], ["N", 0.4544, 0.229, 0.8384], ["B", 0.6639, 0.8326, 0.6762], ["N", 0.4293, 0.6793, 0.1456], ["N", 0.4367, 0.4482, 0.7303], ["N", 0.597, 0.0022, 0.188], ["N", 0.9239, 0.1813, 0.5239], ["B", 0.534, 0.6915, 0.194], ["O", 0.3859, 0.405, 0.5316], ["N", 0.2387, 0.7576, 0.0705], ["O", 0.8421, 0.8947, 0.1125], ["B", 0.6676, 0.526, 0.5217], ["Si", 0.8106, 0.5429, 0.8422], ["O", 0.1379, 0.1397, 0.0628], ["N", 0.2862, 0.2884, 0.1569], ["B", 0.9382, 0.2655, 0.9693], ["N", 0.5725, 0.4313, 0.9031], ["O", 0.6713, 0.2802, 0.7321], ["Si", 0.6119, 0.8067, 0.4468], ["N", 0.7666, 0.4875, 0.9658], ["O", 0.3328, 0.8607, 0.2374], ["Si", 0.5044, 0.1089, 0.7864], ["Si", 0.7289, 0.3835, 0.6624], ["Si", 0.8362, 0.4316, 0.0737], ["B", 0.03, 0.5831, 0.8966], ["Si", 0.9468, 0.0485, 0.8689], ["Si", 0.9819, 0.7219, 0.2575], ["B", 0.3839, 0.5697, 0.1398], ["N", 0.6139, 0.9251, 0.366], ["N", 0.4459, 0.4684, 0.1634], ["N", 0.2795, 0.5318, 0.0988], ["O", 0.7445, 0.3635, 0.1426], ["Si", 0.9039, 0.0701, 0.6174], ["N", 0.7008, 0.711, 0.3859], ["Si", 0.7874, 0.8911, 0.9978]]}, "run_times": ["r²SCAN and HSE06 on the channel's crystal in our DFT code (8 atoms): 279 s on 16 vCPUs (AMD EPYC).", "melt, quench and vibrations of the glass with PET-MAD, 6 runs (138 atoms): 3,521 to 3,657 s each on 4 vCPUs (AMD EPYC).", "r²SCAN relaxation of the glass in our DFT code, with no result, 2 runs: 239 to 408 s each on 16 vCPUs (AMD EPYC, Intel Xeon).", "r²SCAN relaxation of the glass in our DFT code, 4 runs (138 atoms): 131 to 384 s each on 16 vCPUs (AMD EPYC, Intel Xeon).", "levels of the glass in our DFT code, once with HSE06 and twice with dielectric-dependent PBE0, 4 runs (138 atoms): 196 to 480 s each on 16 vCPUs (AMD EPYC, Intel Xeon).", "melt and quench of the insulator on the channel with PET-MAD, 10 runs (290 atoms): 763 to 4,277 s each on 16 vCPUs (AMD EPYC, Intel Xeon).", "r²SCAN relaxation of the stack in our DFT code, 10 runs (290 atoms): 291 to 980 s each on 16 vCPUs (AMD EPYC, Intel Xeon)."]}